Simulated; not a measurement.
{"formula": "Ba3Fe3NbSi2O14", "space_group": "P321", "property": "band gap", "method": {"name": "HSE06, without phonons or spin–orbit coupling", "program": "dft", "known_error": "In our tests on 44 magnetic insulators of 3d metals, HSE06 missed the measured gap, mostly an edge of absorption, by 0.7 eV on average, and was usually too wide."}, "notes": ["The least direct gap is taken within one spin.", "HSE06's band edges were sought on its k-mesh, at points where the ground state's bands lie at or near their edges, and where its own levels pointed to a narrower gap. So a place that symmetry doesn't fix is usually taken from those bands, and is only rough.", "Excitations within a partly filled d shell can absorb light far below this gap.", "Coordinates of k are in the reciprocal axes of the conventional cell.", "The remaining notes are on the crystal's structure and ground state.", "r²SCAN+U can choose the wrong magnetic order, or give one to a crystal that really has none."], "caution": "The crystal's structure or ground state is in some doubt; see the notes after the results.", "structure": {"cell": {"a": 8.577, "c": 5.249}, "sites": [["Ba", "3e", 0.4317, 0, 0], ["Fe", "3f", 0.7478, 0, 0.5], ["Nb", "1a", 0, 0, 0], ["Si", "2d", "1/3", "2/3", 0.5234], ["O", "2d", "1/3", "2/3", 0.219], ["O", "6g", 0.1007, 0.2158, 0.2239], ["O", "6g", 0.1769, 0.7016, 0.6476]], "relaxed_in": "r²SCAN+U (U = 2.5 eV on Fe)", "starting_structure": "a calculated one from the Materials Project"}, "values": {"band_gap_eV": 4.02, "gap_type": "between opposite spins", "valence_top_at": "L", "conduction_bottom_at": "near k = (0, 0.4, 0.08)", "least_direct_gap_eV": 4.23, "least_direct_gap_at": "Γ", "sizes_of_the_largest_moments_within_atomic_spheres_μB": {"Fe": 3.85, "O": 0.15}}, "measured": ["Measured: ordered moment 4.04 μB (for Fe, at 1.5 K, by neutron diffraction, on a powder).", "Measured: ordered moment 4.04 μB (for Fe, 1.5 K, neutron powder diffraction)."], "ground_state": {"method": "r²SCAN+U", "program": "dft", "energy_above_hull_meV_per_atom": 3, "band_gap_eV": 2.92, "magnetic_order": "ferrimagnetic", "kind_of_order_is_decided_in_this_method": false}, "notes_on_the_results": {"notes": ["The valence top is in the majority spin, and the conduction bottom in the other.", "The remaining notes are on the crystal's structure and ground state.", "The magnetic order is undecided, since most of the net moment is that of Fe spins, alone or in chains or layers, on which the other spins' couplings largely cancel, and no order was obtained that differs only in that these alternate.", "A non-collinear magnetic order, of which none was calculated, is likely to be lower."]}, "run_times": {"this_property": ["HSE06 single point with band energies (23 atoms, 36 k-points, bands at 2 k-points, spin-polarised): 7.0 min on 16 vCPUs (AMD EPYC)."]}}